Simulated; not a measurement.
{"formula": "BaAu2GeSe3S", "space_group": "P1", "property": "infrared spectrum", "method": {"name": "r²SCAN+rVV10, from the harmonic vibrations at Γ and the Born charges, with the response to a field in r²SCAN", "program": "dft", "known_error": "In our tests of r²SCAN on 200 measured infrared and Raman lines of 41 crystals, half of the frequencies were within 1.6% and nine in ten within 7%, soft ones worst, but no intensity was compared with a measurement."}, "notes": ["By symmetry, the optical modes are 21A, seen in both Raman and infrared spectra.", "Only a few kinds of bond are examined in naming a mode's motion, so it may also stretch others.", "The lines are at their harmonic, transverse frequencies. Stability away from Γ wasn't calculated. Intensities are areas, averaged over directions and for a mole of the formula as it's written. A relative one has the largest as 100. Only the main shares of the kinetic energy are given.", "The values leave out spin–orbit coupling."], "caution": "The crystal's structure or ground state is in some doubt; see the notes after the results.", "values": {"infrared_active_lines": 21, "strongest_line_cm-1": 357, "its_intensity_km_per_mol": 245, "total_intensity_km_per_mol": 1074, "highest_polar_longitudinal_frequency_cm-1": 369, "lines": [{"frequency_cm-1": 29, "symmetry": "A", "relative_intensity": 7, "raman_active": true, "kinetic_energy": "Ba 55%, Se 20%, Au 20%"}, {"frequency_cm-1": 33, "symmetry": "A", "relative_intensity": 7, "raman_active": true, "kinetic_energy": "Ba 48%, Au 25%, Se 24%"}, {"frequency_cm-1": 49, "symmetry": "A", "relative_intensity": 0, "raman_active": true, "kinetic_energy": "Au 83%"}, {"frequency_cm-1": 59, "symmetry": "A", "relative_intensity": 4, "raman_active": true, "kinetic_energy": "Au 49%, Ba 36%"}, {"frequency_cm-1": 68, "symmetry": "A", "relative_intensity": 3, "raman_active": true, "kinetic_energy": "Au 80%"}, {"frequency_cm-1": 72, "symmetry": "A", "relative_intensity": 9, "raman_active": true, "kinetic_energy": "Se 36%, Ge 27%, Au 18%"}, {"frequency_cm-1": 81, "symmetry": "A", "relative_intensity": 0, "raman_active": true, "kinetic_energy": "Au 99%"}, {"frequency_cm-1": 99, "symmetry": "A", "relative_intensity": 12, "raman_active": true, "kinetic_energy": "Ba 32%, Se 32%, Ge 25%"}, {"frequency_cm-1": 109, "symmetry": "A", "relative_intensity": 19, "raman_active": true, "kinetic_energy": "Se 72%, Ba 24%"}, {"frequency_cm-1": 116, "symmetry": "A", "relative_intensity": 14, "raman_active": true, "kinetic_energy": "Se 81%"}, {"frequency_cm-1": 128, "symmetry": "A", "relative_intensity": 6, "raman_active": true, "kinetic_energy": "Se 51%, Ge 28%"}, {"frequency_cm-1": 135, "symmetry": "A", "relative_intensity": 14, "raman_active": true, "kinetic_energy": "Se 60%, Ge 16%"}, {"frequency_cm-1": 169, "symmetry": "A", "relative_intensity": 43, "raman_active": true, "kinetic_energy": "S 73%, Se 19%"}, {"frequency_cm-1": 190, "symmetry": "A", "relative_intensity": 1, "raman_active": true, "kinetic_energy": "Se 99%"}, {"frequency_cm-1": 202, "symmetry": "A", "relative_intensity": 7, "raman_active": true, "kinetic_energy": "Se 76%, Au 18%"}, {"frequency_cm-1": 214, "symmetry": "A", "relative_intensity": 6, "raman_active": true, "kinetic_energy": "Se 74%, Ge 15%"}, {"frequency_cm-1": 224, "symmetry": "A", "relative_intensity": 25, "raman_active": true, "kinetic_energy": "Se 62%, Au 36%"}, {"frequency_cm-1": 266, "symmetry": "A", "relative_intensity": 79, "raman_active": true, "kinetic_energy": "Ge 57%, Se 42%"}, {"frequency_cm-1": 273, "symmetry": "A", "relative_intensity": 51, "raman_active": true, "kinetic_energy": "Ge 61%, Se 39%"}, {"frequency_cm-1": 311, "symmetry": "A", "relative_intensity": 30, "raman_active": true, "kinetic_energy": "S 87%", "motion": "stretches Au–S"}, {"frequency_cm-1": 357, "symmetry": "A", "relative_intensity": 100, "raman_active": true, "kinetic_energy": "S 71%, Ge 28%", "motion": "stretches Ge–S"}]}, "structure": {"cell": {"a": 6.605, "b": 6.539, "c": 6.601, "alpha": 77.55, "beta": 59.74, "gamma": 60.65}, "sites": [["Ba", "1a", 0, 0, 0], ["Au", "1a", 0.4775, 0.3375, 0.6877], ["Au", "1a", 0.5014, 0.6854, 0.3264], ["Ge", "1a", -0.0007, 0.5015, 0.5115], ["Se", "1a", 0.3769, 0.4917, 0.1614], ["Se", "1a", 0.6251, 0.849, 0.5204], ["Se", "1a", 0.9589, 0.1625, 0.5011], ["S", "1a", 0.0226, 0.508, 0.8376]], "relaxed_in": "r²SCAN+rVV10", "starting_structure": "a calculated one from the Open Quantum Materials Database"}, "ground_state": {"method": "r²SCAN+rVV10", "program": "dft", "energy_above_hull_meV_per_atom": 25, "magnetic_order": "none"}, "notes_on_the_results": {"notes": ["The Born charges, as means over directions and each element's atoms, are 2.90 for Ba, 0.44 for Au, 2.60 for Ge, −1.54 for Se and −1.78 for S. A line's dipole needn't follow from the mean Born charges, since their principal values run from 2.24 to 3.38 for Ba, from −0.07 to 0.97 for Au, from 1.73 to 3.37 for Ge, from −1.98 to −1.16 for Se and from −2.34 to −1.38 for S.", "The remaining notes are on the crystal's structure and ground state.", "At its size, the gap in r²SCAN+rVV10 is typically 20 to 40% too narrow, by our tests, and can be under half the real one."]}, "run_times": {"this_property": ["r²SCAN+rVV10 finite-difference Γ-point phonons with their ground state (8 atoms, 6×6×6 k-mesh): 11 min on 16 vCPUs (Intel Xeon).", "r²SCAN DFPT permittivity and Born charges with their ground state (8 atoms, 6×6×6 k-mesh, further k-points of its own for the field's response): 2.4 min on 16 vCPUs (AMD EPYC).", "Together these used 3.5 vCPU-hours."]}}